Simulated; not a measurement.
{"formula": "CaCrSi4O10", "space_group": "P4/ncc", "property": "phonon spectrum", "method": {"name": "harmonic phonons by finite displacements in r²SCAN+U", "program": "The DFT code for the forces and phonopy 4.13 for the interpolation, with our own scripts for the force constants and sums", "known_error": "In our tests of r²SCAN on magnetic insulators, mostly with a U, the highest optical frequency at Γ, without any longitudinal shift, was typically 1% from the measured one and at worst 35% (17 crystals), and the entropy, which lacks the spins' part, up to 22% too low (4)."}, "notes": ["The force constants are from frozen waves at 6 distinct wavevectors, on a superlattice that is at least 14 Å across.", "The LO–TO splitting is from Born charges and ε∞ found by perturbation theory with PBEsol+U, on the crystal as relaxed in PBEsol+U, with a U of 2.8 eV on Cr, so the longitudinal modes and the highest frequency are less sure than the rest.", "The sums over the modes are given whether or not the crystal survives to each temperature, and leave out anharmonicity, thermal expansion and the spins' part.", "An instability between the calculated wavevectors could be missed, as could a weak one to a uniform strain.", "The Debye temperature is that of a Debye spectrum with the same mean frequency, and can lie far from the usual one, which rests on the sound waves.", "The dispersion's lines are in the reciprocal axes of the conventional cell, and run from Γ up to the wave that doubles the primitive cell. A point with * is interpolated, which is least sure for the lowest branches, and can make a real mode imaginary. At ζ = 0 the longitudinal modes have their shift for that direction. Only the lowest and the highest modes are listed, and … stands for the rest.", "The remaining notes are on the crystal's structure and ground state.", "In our tests on oxides, the gap in r²SCAN with a U missed measured ones by 0.5 eV on average, and was about as often too wide as too narrow.", "r²SCAN+U can choose the wrong magnetic order, or give one to a crystal that really has none."], "caution": "The crystal's structure or ground state is in some doubt; see the notes after the results.", "structure": {"origin_choice": 2, "cell": {"a": 7.389, "c": 15.155}, "sites": [["Ca", "4b", 0.75, 0.25, 0], ["Cr", "4c", 0.25, 0.25, 0.0795], ["Si", "16g", 0.0022, 0.0781, 0.3526], ["O", "8f", 0.5428, 0.4572, 0.25], ["O", "16g", 0.0004, 0.1457, 0.0815], ["O", "16g", 0.0004, 0.2043, 0.8729]], "relaxed_in": "r²SCAN+U (U = 1 eV on Cr)", "starting_structure": "a measured one from the Crystallography Open Database"}, "values": {"has_imaginary_modes": false, "highest_frequency_cm-1": 1285, "optical_frequencies_at_gamma_cm-1": [44, 44, 65, 65, 66, 70, 72, 79, 79, 82, 82, 83, 92, 92, 96, 96, 99, 99, 103, 107, 115, 115, 119, 120, 131, 131, 136, 150, 163, 165, 177, 184, 184, 186, 189, 189, 190, 202, 202, 202, 211, 211, 225, 226, 236, 236, 242, 243, 243, 246, 247, 247, 270, 270, 273, 274, 274, 287, 289, 289, 296, 296, 297, 297, 313, 313, 316, 318, 318, 320, 320, 324, 324, 333, 339, 343, 343, 343, 348, 352, 354, 360, 360, 370, 372, 381, 383, 384, 391, 406, 406, 408, 408, 414, 414, 416, 420, 421, 421, 421, 422, 429, 429, 434, 434, 435, 435, 448, 470, 472, 475, 475, 477, 477, 480, 483, 496, 496, 499, 520, 520, 535, 535, 547, 556, 566, 567, 570, 596, 596, 598, 598, 609, 655, 658, 660, 660, 660, 660, 752, 752, 754, 754, 762, 771, 773, 777, 782, 792, 982, 986, 998, 998, 1000, 1000, 1003, 1008, 1009, 1009, 1010, 1010, 1022, 1022, 1025, 1027, 1059, 1059, 1059, 1059, 1061, 1061, 1067, 1073, 1078, 1092, 1108, 1108, 1111, 1111, 1114, 1115, 1153, 1153, 1168, 1168, 1176, 1176, 1196, 1285], "frequencies_at_zone_boundary_cm-1": {"Z": [27, 27, 27, 27, 54, 54, 69, 69, 71, 71, 71, 71, 82, 82, 87, 87, 98, 98, 98, 98, 105, 105, 105, 105, 118, 118, 122, 122, 134, 134, 153, 153, 174, 174, 186, 186, 186, 186, 195, 195, 207, 207, 207, 207, 216, 216, 229, 229, 238, 238, 246, 246, 246, 246, 270, 270, 272, 272, 272, 272, 295, 295, 295, 295, 299, 299, 299, 299, 300, 300, 320, 320, 322, 322, 322, 322, 338, 338, 346, 346, 353, 353, 353, 353, 354, 354, 378, 378, 380, 380, 386, 386, 407, 407, 407, 407, 414, 414, 420, 420, 422, 422, 424, 424, 424, 424, 435, 435, 435, 435, 456, 456, 476, 476, 476, 476, 477, 477, 491, 491, 499, 499, 528, 528, 528, 528, 558, 558, 567, 567, 597, 597, 597, 597, 614, 614, 656, 656, 660, 660, 660, 660, 753, 753, 753, 753, 765, 765, 779, 779, 784, 784, 984, 984, 999, 999, 999, 999, 1006, 1006, 1009, 1009, 1009, 1009, 1023, 1023, 1026, 1026, 1059, 1059, 1059, 1059, 1061, 1061, 1071, 1071, 1090, 1090, 1109, 1109, 1109, 1109, 1114, 1114, 1153, 1153, 1172, 1172, 1172, 1172, 1285, 1285], "X": [43, 43, 66, 66, 78, 78, 82, 82, 85, 85, 91, 91, 102, 102, 103, 103, 121, 121, 122, 122, 124, 124, 126, 126, 134, 134, 142, 142, 152, 152, 158, 158, 158, 158, 171, 171, 184, 184, 191, 191, 196, 196, 204, 204, 208, 208, 214, 214, 222, 222, 225, 225, 243, 243, 248, 248, 249, 249, 267, 267, 273, 273, 278, 278, 286, 286, 293, 293, 296, 296, 310, 310, 317, 317, 320, 320, 337, 337, 343, 343, 373, 373, 374, 374, 378, 378, 381, 381, 390, 390, 391, 391, 397, 397, 400, 400, 416, 416, 417, 417, 427, 427, 427, 427, 436, 436, 436, 436, 454, 454, 456, 456, 474, 474, 477, 477, 481, 481, 500, 500, 511, 511, 512, 512, 537, 537, 542, 542, 572, 572, 574, 574, 609, 609, 610, 610, 651, 651, 667, 667, 718, 718, 720, 720, 758, 758, 763, 763, 768, 768, 768, 768, 986, 986, 989, 989, 1006, 1006, 1007, 1007, 1013, 1013, 1014, 1014, 1040, 1040, 1046, 1046, 1050, 1050, 1050, 1050, 1062, 1062, 1064, 1064, 1107, 1107, 1111, 1111, 1119, 1119, 1142, 1142, 1160, 1160, 1165, 1165, 1186, 1186, 1221, 1221], "R": [55, 55, 55, 55, 81, 81, 81, 81, 90, 90, 90, 90, 105, 105, 105, 105, 118, 118, 118, 118, 126, 126, 126, 126, 138, 138, 138, 138, 157, 157, 157, 157, 161, 161, 161, 161, 187, 187, 187, 187, 201, 201, 201, 201, 215, 215, 215, 215, 222, 222, 222, 222, 248, 248, 248, 248, 254, 254, 254, 254, 276, 276, 276, 276, 293, 293, 293, 293, 300, 300, 300, 300, 319, 319, 319, 319, 340, 340, 340, 340, 374, 374, 374, 374, 380, 380, 380, 380, 391, 391, 391, 391, 398, 398, 398, 398, 417, 417, 417, 417, 427, 427, 427, 427, 436, 436, 436, 436, 455, 455, 455, 455, 476, 476, 476, 476, 487, 487, 487, 487, 514, 514, 514, 514, 540, 540, 540, 540, 573, 573, 573, 573, 610, 610, 610, 610, 660, 660, 660, 660, 718, 718, 718, 718, 762, 762, 762, 762, 766, 766, 766, 766, 987, 987, 987, 987, 1006, 1006, 1006, 1006, 1013, 1013, 1013, 1013, 1042, 1042, 1042, 1042, 1050, 1050, 1050, 1050, 1063, 1063, 1063, 1063, 1110, 1110, 1110, 1110, 1124, 1124, 1124, 1124, 1162, 1162, 1162, 1162, 1208, 1208, 1208, 1208], "M": [62, 62, 73, 73, 87, 87, 90, 90, 93, 93, 96, 96, 97, 97, 101, 101, 120, 120, 135, 135, 137, 137, 141, 141, 148, 148, 148, 148, 157, 157, 164, 164, 174, 174, 178, 178, 179, 179, 179, 179, 182, 182, 199, 199, 208, 208, 208, 208, 214, 214, 221, 221, 240, 240, 246, 246, 252, 252, 271, 271, 274, 274, 275, 275, 277, 277, 283, 283, 292, 292, 302, 302, 310, 310, 316, 316, 329, 329, 337, 337, 377, 377, 383, 383, 385, 385, 386, 386, 393, 393, 394, 394, 398, 398, 402, 402, 407, 407, 412, 412, 414, 414, 420, 420, 442, 442, 444, 444, 445, 445, 453, 453, 480, 480, 482, 482, 496, 496, 519, 519, 520, 520, 522, 522, 527, 527, 549, 549, 554, 554, 555, 555, 618, 618, 626, 626, 664, 664, 685, 685, 717, 717, 718, 718, 749, 749, 750, 750, 752, 752, 762, 762, 991, 991, 994, 994, 1006, 1006, 1009, 1009, 1010, 1010, 1014, 1014, 1028, 1028, 1032, 1032, 1050, 1050, 1052, 1052, 1060, 1060, 1062, 1062, 1113, 1113, 1125, 1125, 1131, 1131, 1139, 1139, 1171, 1171, 1174, 1174, 1192, 1192, 1192, 1192], "A": [79, 79, 79, 79, 81, 81, 81, 81, 94, 94, 94, 94, 101, 101, 101, 101, 124, 124, 124, 124, 136, 136, 136, 136, 149, 149, 149, 149, 158, 158, 158, 158, 177, 177, 177, 177, 179, 179, 179, 179, 198, 198, 198, 198, 204, 204, 204, 204, 218, 218, 218, 218, 245, 245, 245, 245, 256, 256, 256, 256, 276, 276, 276, 276, 287, 287, 287, 287, 292, 292, 292, 292, 315, 315, 315, 315, 332, 332, 332, 332, 381, 381, 381, 381, 384, 384, 384, 384, 396, 396, 396, 396, 398, 398, 398, 398, 410, 410, 410, 410, 416, 416, 416, 416, 443, 443, 443, 443, 449, 449, 449, 449, 481, 481, 481, 481, 503, 503, 503, 503, 519, 519, 519, 519, 547, 547, 547, 547, 551, 551, 551, 551, 621, 621, 621, 621, 674, 674, 674, 674, 718, 718, 718, 718, 751, 751, 751, 751, 756, 756, 756, 756, 992, 992, 992, 992, 1008, 1008, 1008, 1008, 1012, 1012, 1012, 1012, 1030, 1030, 1030, 1030, 1051, 1051, 1051, 1051, 1061, 1061, 1061, 1061, 1120, 1120, 1120, 1120, 1131, 1131, 1131, 1131, 1184, 1184, 1184, 1184, 1184, 1184, 1184, 1184]}, "dispersion_cm-1": {"(ζ, 0, 0)": {"ζ = 0": [0, 0, 0, 44, 44, 65, 66, 66, 70, 72, 79, 79, 81, 82, 83, 92, 92, 96, 96, 99, 99, "…", 1168, 1176, 1176, 1181, 1196, 1285], "ζ = 1/4*": [31, 52, 54, 55, 59, 67, 70, 75, 79, 80, 82, 83, 87, 90, 93, "…", 1173, 1182, 1189, 1192, 1261], "ζ = 1/2": [43, 43, 66, 66, 78, 78, 82, 82, 85, 85, 91, 91, 102, 102, 103, 103, 121, 121, 122, 122, 124, 124, 126, 126, 135, 135, 142, 142, 152, 152, "…", 1142, 1142, 1160, 1160, 1165, 1165, 1186, 1186, 1221, 1221]}, "(ζ, ζ, 0)": {"ζ = 0": [0, 0, 0, 44, 44, 65, 66, 66, 70, 72, 79, 79, 81, 82, 83, 92, 92, 96, 96, 99, 99, "…", 1168, 1176, 1176, 1181, 1196, 1285], "ζ = 1/4*": [47, 50, 51, 64, 66, 68, 71, 78, 82, 84, 84, 86, 90, 94, 100, "…", 1177, 1184, 1185, 1189, 1244], "ζ = 1/2": [62, 62, 73, 73, 87, 87, 90, 90, 93, 93, 96, 96, 97, 97, 101, 101, 120, 120, 135, 135, 137, 137, 141, 141, 147, 147, 148, 148, 157, 157, "…", 1139, 1139, 1171, 1171, 1174, 1174, 1192, 1192, 1192, 1192]}, "(0, 0, ζ)": {"ζ = 0": [0, 0, 0, 44, 44, 65, 65, 66, 70, 72, 79, 79, 81, 82, 83, 92, 92, 96, 96, 99, 99, 103, 107, "…", 1153, 1168, 1168, 1176, 1176, 1282, 1285], "ζ = 1/4*": [14, 14, 36, 38, 38, 57, 62, 66, 66, 79, 79, 80, 82, 82, 88, 93, 93, 93, 97, 97, 102, 102, "…", 1153, 1169, 1169, 1175, 1175, 1283, 1285], "ζ = 1/2": [27, 27, 27, 27, 54, 54, 69, 69, 71, 71, 71, 71, 82, 82, 87, 87, 98, 98, 98, 98, 105, 105, 105, 105, 118, 118, 122, 122, 134, 134, 153, 153, 174, 174, 186, 186, 186, 186, 195, 195, "…", 1109, 1109, 1109, 1109, 1114, 1114, 1153, 1153, 1172, 1172, 1172, 1172, 1285, 1285]}}, "density_of_states": {"bin_width_cm-1": 100, "percent_of_modes": [8, 14, 14, 12, 14, 6, 4, 6, 0, 2, 11, 7, 1]}, "mean_frequency_cm-1": 500, "mean_frequency_by_element_cm-1": {"Ca": 203, "Cr": 248, "Si": 604, "O": 514}, "debye_temperature_of_the_mean_frequency_K": 960, "widest_gap_cm-1": 190, "branch_groups": [{"branches": 152, "range_cm-1": [0, 792], "kinetic_energy_percent": {"O": 60, "Si": 25}}, {"branches": 24, "range_cm-1": [982, 1078], "kinetic_energy_percent": {"O": 70, "Si": 30}}, {"branches": 8, "range_cm-1": [1085, 1145], "kinetic_energy_percent": {"O": 78, "Si": 22}}, {"branches": 8, "range_cm-1": [1153, 1285], "kinetic_energy_percent": {"O": 81, "Si": 19}}], "zero_point_energy_meV_per_atom": 93.1, "vibrational_free_energy_meV_per_atom": {"50 K": 93, "100 K": 92, "200 K": 84, "298 K": 70, "600 K": -2, "1000 K": -150}, "vibrational_entropy_J_per_K_mol_atoms": {"50 K": 1.2, "100 K": 4.1, "200 K": 10.5, "298 K": 16.1, "600 K": 29.4, "1000 K": 40.9}, "isochoric_heat_capacity_J_per_K_mol_atoms": {"50 K": 2.5, "100 K": 6.3, "200 K": 12.3, "298 K": 16.1, "600 K": 21.4, "1000 K": 23.5}, "isochoric_specific_heat_at_298_K_J_per_g_K": 0.705, "mean_on_site_force_constant_N_per_m": {"Ca": 115, "Cr": 251, "Si": 771, "O": 369}, "rms_displacement_along_one_axis_at_298_K_Å": {"Ca": 0.091, "Cr": 0.082, "Si": 0.076, "O": 0.116}, "rms_displacement_along_one_axis_at_0_K_Å": {"Ca": 0.05, "Cr": 0.043, "Si": 0.042, "O": 0.063}, "rms_displacement_by_axis_at_298_K_Å": {"Ca": {"c": 0.092, "perpendicular to c": 0.09}, "Cr": {"c": 0.104, "perpendicular to c": 0.068}, "Si": {"c": 0.082, "perpendicular to c": 0.072}, "O": {"c": 0.122, "perpendicular to c": 0.113}}}, "ground_state": {"method": "r²SCAN+U", "program": "dft", "energy_above_hull_meV_per_atom": 24, "magnetic_order": "antiferromagnetic", "kind_of_order_is_decided_in_this_method": false}, "notes_on_the_results": {"notes": ["The optical frequencies at Γ are without the shift of the longitudinal modes, which takes none above the highest.", "The zone's boundary is listed only where a wave doubles the cell. The softest mode there has 47% of its kinetic energy on O, 31% on Si and 13% on Cr, and moves the atoms mostly perpendicular to c. O moves furthest.", "The forces are those of its calculated antiferromagnetic order at 0 K.", "The remaining notes are on the crystal's structure and ground state.", "The lowest calculated mixture of competing phases rests on the fitted energy of Cr, with which that metal's compounds are usually off by 0.1 eV for each of its atoms, and seldom by over 0.3. Alloys and other metal-rich compounds of Cr are left out in r²SCAN+U, and one of them might lower the mixture.", "The magnetic order is undecided, since the lowest states are too close to rank with confidence.", "The gap depends on the order: in r²SCAN+U and on the same k-points, another state, with a net moment of 2.0 μB per formula unit, has a gap that is 0.14 eV narrower."]}, "run_times": {"this_property": ["r²SCAN+U single point, 114 runs (spin-polarised): from 79 s (64 atoms, 32 k-points) to 6.2 min (128 atoms, 16 k-points) on 16 vCPUs, summing to 5.8 h.", "PBEsol+U single point, 3 runs (64 atoms, spin-polarised): from 27 s (18 k-points) to 66 s (75 k-points) on 16 vCPUs (AMD EPYC), summing to 2.1 min.", "PBEsol+U search for the lowest filling of the orbitals (64 atoms, 4 k-points, spin-polarised, light settings): 32 s on 4 vCPUs (AMD EPYC).", "PBEsol+U relaxation (64 atoms, 18 k-points, spin-polarised, 6 steps): 46 s on 16 vCPUs (AMD EPYC).", "PBEsol+U single point with band energies, 2 runs (64 atoms, 75 k-points, spin-polarised): 77 s (bands at 15 k-points) and 81 s (bands at 3 k-points) on 16 vCPUs (AMD EPYC).", "PBEsol+U DFPT permittivity and Born charges with their ground state (64 atoms, 18 k-points, 32-point k-mesh for the field's response in a reduced basis, spin-polarised): 11 min on 16 vCPUs (AMD EPYC).", "phonopy, phonon spectrum and thermal properties from given force constants (64 atoms): 10 s on 4 vCPUs (AMD EPYC).", "phonopy, phonon density of states from given force constants (64 atoms): 3 s on 4 vCPUs (Intel Xeon).", "phonopy, phonon dispersion from given force constants (64 atoms): 4 s on 4 vCPUs (Intel Xeon).", "Together these used 98 vCPU-hours."]}}